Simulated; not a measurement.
{"formula": "C9H12BIO5", "space_group": "P-1", "property": "Bader charges", "method": {"name": "r²SCAN+rVV10, with Bader's analysis of the density", "program": "our DFT code", "known_error": "In our tests on over 100 crystals, our DFT code's and VASP's mean charges of an element differed by 0.01 e in the median, and by about 0.3 e at most, in perchlorates, where our DFT code's match a calculation with all the electrons."}, "notes": ["Sites are numbered by element in the order of the structure's list, and are given only where an element's atoms differ by 0.05 e or more.", "A Bader charge is not an oxidation state: in a salt it's usually smaller, and in an alloy it also counts how the atoms share the space.", "Our own script averages the atoms' charges, and gives any maximum of the density on a bond between two like atoms of a non-metal or metalloid to those atoms.", "The values leave out spin–orbit coupling.", "The remaining notes are on the crystal's structure and ground state.", "In a crystal of molecules, the gap in r²SCAN+rVV10 was typically 35 to 45% narrower than by G₀W₀ in our tests."], "structure": {"cell": {"a": 7.189, "b": 9.315, "c": 9.596, "alpha": 61.56, "beta": 78.19, "gamma": 88.72}, "sites": [["C", "2i", 0.0209, 0.2801, 0.3408], ["C", "2i", 0.0637, 0.7102, 0.9347], ["C", "2i", 0.1165, 0.2507, 0.1002], ["C", "2i", 0.1601, 0.2473, 0.2369], ["C", "2i", 0.1566, 0.6736, 0.6949], ["C", "2i", 0.1963, 0.6704, 0.8337], ["C", "2i", 0.2369, 0.0895, 0.9731], ["C", "2i", 0.2737, 0.6701, 0.1095], ["C", "2i", 0.3828, 0.0548, 0.3272], ["H", "2i", 0.1259, 0.1035, 0.9066], ["H", "2i", 0.2008, 0.9794, 0.0917], ["H", "2i", 0.2665, 0.6782, 0.2198], ["H", "2i", 0.2899, 0.9818, 0.4471], ["H", "2i", 0.3028, 0.546, 0.1326], ["H", "2i", 0.3285, 0.4014, 0.7996], ["H", "2i", 0.3343, 0.6357, 0.8619], ["H", "2i", 0.3739, 0.0825, 0.9036], ["H", "2i", 0.3627, 0.0048, 0.2488], ["H", "2i", 0.3863, 0.7572, 0.0108], ["H", "2i", 0.4676, 0.6391, 0.3953], ["H", "2i", 0.4689, 0.9479, 0.6628], ["B", "2i", 0.3126, 0.6122, 0.599], ["O", "2i", 0.0906, 0.7077, 0.0712], ["O", "2i", 0.2607, 0.2309, 0.9937], ["O", "2i", 0.3411, 0.2234, 0.2603], ["O", "2i", 0.3888, 0.4671, 0.6844], ["O", "2i", 0.3771, 0.6981, 0.4364], ["I", "2i", 0.1009, 0.2645, 0.5465]], "relaxed_in": "r²SCAN+rVV10", "starting_structure": "a measured one from the Crystallography Open Database"}, "values": {"mean_charges_e": {"C": 0.24, "H": 0.15, "B": 2.31, "O": -1.28, "I": 0.12}, "charges_of_unlike_sites_e": {"C1": -0.25, "C2": 0.55, "C3": 0.54, "C4": 0.61, "C5": -0.58, "C6": -0.04, "C7": 0.42, "C8": 0.43, "C9": 0.45, "H1": 0.06, "H2": 0.05, "H3": 0.08, "H4": 0.05, "H5": 0.05, "H6": 0.64, "H7": 0.08, "H8": 0.05, "H9": 0.04, "H10": 0.05, "H11": 0.64, "H12": 0.05, "O1": -1.16, "O2": -1.16, "O3": -1.17, "O4": -1.44, "O5": -1.46}, "mean_basin_volumes_Å3": {"C": 9.5, "H": 5.5, "B": 2.1, "O": 14.9, "I": 45.1}}, "ground_state": {"method": "r²SCAN+rVV10", "program": "our DFT code", "energy_above_hull_meV_per_atom": 272, "magnetic_order": "none"}, "notes_on_the_results": {"notes": ["The remaining notes are on the crystal's structure and ground state.", "Its volume ends 6% smaller than in the measured structure from which it began. The calculation leaves out thermal and zero-point expansion."]}, "run_times": {"this_property": ["Our DFT code, r²SCAN+rVV10 single point with Bader charges (56 atoms, 80 k-points): 44 s on 16 vCPUs (AMD EPYC)."]}}